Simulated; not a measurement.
{"property": "adsorption energy", "adsorbate": "SiMe3F", "adsorbate_name": "fluorotrimethylsilane", "adsorbate_formula": "C3H9FSi", "surface": "a free monolayer of MoS₂", "series": ["Adsorption of trimethylsilyl compounds, Me3SiX, on a free monolayer of MoS₂, changing the group X"], "definition": "The energy of the slab with one adsorbate, less those of the relaxed clean slab and the free adsorbate, so that a negative one means binding. It has no zero-point, thermal or spin–orbit term.", "method": "Plane-wave PAW DFT, with a dipole correction and Gaussian smearing of 0.01 eV, extrapolated to none. r²SCAN+rVV10 relaxed the slabs at a cutoff of 570 eV with a shifted 2×2 mesh. rev-vdW-DF2, RPBE-D3, HSE06-D3 and ωB97M-V are self-consistent single points on those structures, at 510 eV (570 for ωB97M-V). D3 is the dftd3 library's, with zero damping for RPBE and Becke–Johnson damping for HSE06. The free adsorbate is in a box, at Γ, relaxed from a conformer that the learned potential OrbMol chose. The DFT code's cutoffs are the middle of a smooth edge, and its single points have its search for lower electronic states. The slab's runs have no spin, and that with the adsorbate was tested for a magnetic state.", "slab": "The sheet has the bulk crystal's lattice, and one atom is held so that it can't drift. Its cell has 32 S and 16 Mo, and one adsorbate on one side, which is 0.72 per nm².", "search": "The learned potential PET-MAD with D3 and another learned potential proposed poses from 240 starts and 48 further moves. DFT took a few steps in 10 trials, and went on to relax 4. The search was for the whole molecule, and didn't look for its reactions, whose products may lie much lower. Starts were put in contact, so a barrier may lie between the gas and a structure here.", "known_errors": "Against 9 measured energies of hydrocarbons, N₂ and CO on graphite or graphene, r²SCAN+rVV10 passed our check. It missed them by 0.01 eV on average (3% of their mean), and changes between like cases by 0.02 eV (7%). The other methods' errors in the energies were 6% in rev-vdW-DF2 and 6% in RPBE-D3. None of those adsorbates had F or Si, so this case counts as unchecked. In 76 adsorptions of molecules on silicon and, less often, its oxide and nitride, mostly weak ones, the mean differences from our values corrected to CCSD(T) were 8% (0.05 eV) for r²SCAN+rVV10, 10% for rev-vdW-DF2, 12% for ωB97M-V, 15% for RPBE-D3 and 17% for HSE06-D3. In 70 random cases, two searches that were at least as thorough as this one differed by over 0.05 eV in five (by up to 1.2 eV, or about 50%), and in a sixth only one of them found a minimum with the molecule whole. So a lower structure is missed in a few per cent or more. In 25 cases, 1.3 to 2 times the area moved the energy by 0.02 eV on average (1%), and 0.19 at most. In 27 cases on nine crystalline faces, a slab half as thick again moved it by 0.01 eV on average (1%) and 0.08 at most, but on rutile TiO₂(110) the thickness moved it by up to 0.3 eV (12%).", "adsorption_energy_eV": {"r²SCAN+rVV10": -0.33, "rev-vdW-DF2": -0.32, "RPBE-D3": -0.37, "HSE06-D3": -0.49, "ωB97M-V": -0.4}, "agreement": "The 5 functionals agree on the sign. They span 0.17 eV, or 52% of r²SCAN+rVV10's value.", "in_r²SCAN+rVV10": {"geometry": {"about": "A bond here is a distance within 0.4 Å of the sum of two covalent radii, or 0.3 Å with H.", "binding": "No atom of it is within bonding distance of the surface, and it has no ordinary hydrogen bond.", "pair_that_comes_nearest_to_a_bond_ang": {"adsorbate F to surface S": 3.26}, "height_of_its_lowest_F_over_the_outermost_S_ang": 2.7, "largest_move_in_the_slab_but_for_H_ang": {"S": 0.01}, "shortest_distance_to_its_periodic_images_ang": 7.83}, "parts_of_the_energy_eV": {"straining_the_slab": 0.0, "straining_the_adsorbate": 0.0, "joining_the_two_in_those_shapes": -0.33}, "rVV10's_term_within_the_whole_eV": -0.26, "bader_charges_e": {"net_on_the_adsorbate's_atoms": -0.01}, "dipole_of_the_free_adsorbate_debye": 1.78, "shift_of_the_vacuum_level_on_adsorption_eV": -0.35, "structure": {"about": "In Å, from the slab's nearest atom, with z along the outward normal.", "cell_ang": [[12.693, 0.0, 0.0], [-6.346, 10.992, 0.0], [0.0, 0.0, 24.0]], "adsorbate": ["Si -0.52 0.32 3.80", "C 1.10 1.18 3.52", "H 1.53 0.92 2.55", "H 1.83 0.90 4.29", "H 0.99 2.27 3.56", "C -1.23 0.71 5.47", "H -1.35 1.79 5.60", "H -2.21 0.25 5.59", "H -0.58 0.35 6.27", "C -0.39 -1.51 3.52", "H -1.37 -1.99 3.55", "H 0.23 -1.98 4.28", "H 0.06 -1.73 2.55", "F -1.57 0.91 2.71"], "nearest_atoms_of_the_slab": ["S 0.00 0.00 0.00", "S 1.59 -2.75 0.01", "S 1.59 2.75 0.00", "S 3.17 0.00 0.01", "S -1.59 -2.75 0.00", "S -1.59 2.75 0.01", "S -3.17 0.00 0.01", "Mo 0.00 -1.83 -1.55", "Mo 1.59 0.91 -1.55", "Mo -1.59 0.92 -1.55"]}}, "orbital_levels_from_the_vacuum_eV": {"about": "A thin slab's edges differ from a thick crystal's, and may be those of either face. An empty level within 1.2 eV of the vacuum is left out.", "r²SCAN+rVV10": {"clean_slab_over_the_whole_zone": {"highest_filled": -6.16, "lowest_empty": -4.4}, "free_adsorbate": {"highest_filled": -7.49}, "clean_slab_on_the_mesh": {"highest_filled": -6.19, "lowest_empty": -4.34}, "with_the_adsorbate_on_the_mesh": {"highest_filled": -5.83, "lowest_empty": -3.99, "shares_of_those_on_the_adsorbate": [0.01, 0.0]}}, "HSE06": {"clean_slab_over_the_whole_zone": {"highest_filled": -6.38, "lowest_empty": -4.23}, "free_adsorbate": {"highest_filled": -8.19}, "clean_slab_on_the_mesh": {"highest_filled": -6.44, "lowest_empty": -4.16}, "with_the_adsorbate_on_the_mesh": {"highest_filled": -6.09, "lowest_empty": -3.81, "shares_of_those_on_the_adsorbate": [0.0, 0.0]}}}, "runs_below": "They are those on the slab with its adsorbate, and any that ran out of memory. The references' had like inputs, and are left out with their warnings. The first steps were stopped after six on purpose, which the DFT code can call a failure.", "run_times": ["relaxations with a learned potential, and not DFT (62 atoms): 30 s on one shared H100.", "search for poses with the learned potential PET-MAD-S 1.6.0 and D3 (62 atoms): 723 s on 16 vCPUs (AMD EPYC).", "r²SCAN+rVV10 first steps from several poses in the DFT code, 3 runs (62 atoms): 594 to 758 s each on 8 vCPUs (AMD EPYC, Intel Xeon).", "r²SCAN+rVV10 relaxation, 3 runs (62 atoms): 52 to 88 s each on 8 vCPUs (AMD EPYC, Intel Xeon).", "r²SCAN+rVV10 single point, 2 runs (62 atoms): 594 to 1,278 s each on 8 vCPUs (AMD EPYC, Intel Xeon).", "rev-vdW-DF2 and RPBE single points (62 atoms): 45 s on 8 vCPUs (AMD EPYC).", "HSE06 single point (62 atoms): 885 s on 8 vCPUs (AMD EPYC).", "run in the DFT code that needed more memory: 1,191 s on 8 vCPUs (AMD EPYC).", "ωB97M-V single point (62 atoms): 1,811 s on 16 vCPUs (AMD EPYC)."]}